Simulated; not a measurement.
{"formula": "Ca2AgIrO6", "space_group": "P1", "property": "Bader charges", "method": {"name": "r²SCAN, with Bader's analysis of the density", "program": "our DFT code", "known_error": "In our tests on over 100 crystals, our DFT code's and VASP's mean charges of an element differed by 0.01 e in the median, and by about 0.3 e at most, in perchlorates, where our DFT code's match a calculation with all the electrons."}, "notes": ["Sites are numbered by element in the order of the structure's list, and are given only where an element's atoms differ by 0.05 e or more.", "A Bader charge is not an oxidation state: in a salt it's usually smaller, and in an alloy it also counts how the atoms share the space.", "Our own script averages the atoms' charges, and gives any maximum of the density on a bond between two like atoms of a non-metal or metalloid to those atoms.", "The values leave out spin–orbit coupling.", "The remaining notes are on the crystal's structure and ground state.", "The magnetic orders were compared without spin–orbit coupling, which is strong on Ir, and can change which is lowest.", "r²SCAN can choose the wrong magnetic order, or give one to a crystal that really has none."], "caution": "The crystal's structure or ground state is in some doubt; see the notes after the results.", "values": {"mean_charges_e": {"Ag": 0.98, "Ca": 1.61, "Ir": 2.26, "O": -1.08}, "charges_of_unlike_sites_e": {"O1": -1.06, "O2": -1.08, "O3": -1.07, "O4": -1.07, "O5": -1.05, "O6": -1.13}, "mean_basin_volumes_Å3": {"Ag": 15.6, "Ca": 12.0, "Ir": 10.7, "O": 13.2}}, "structure": {"cell": {"a": 5.47, "b": 5.546, "c": 5.719, "alpha": 61.97, "beta": 61.86, "gamma": 89.99}, "sites": [["Ag", "1a", 0, 0, 0], ["Ca", "1a", 0.2364, 0.6761, 0.5318], ["Ca", "1a", 0.7299, 0.19, 0.5286], ["Ir", "1a", 0.5153, 0.5344, 0.9658], ["O", "1a", 0.2011, 0.336, 0.3859], ["O", "1a", 0.3114, 0.8035, 0.8195], ["O", "1a", 0.3832, 0.3206, 0.8428], ["O", "1a", 0.6303, 0.8058, 0.0465], ["O", "1a", 0.7727, 0.3271, 0.0497], ["O", "1a", 0.8384, 0.7751, 0.5364]], "relaxed_in": "r²SCAN", "starting_structure": "a calculated one from the Alexandria database"}, "ground_state": {"method": "r²SCAN", "program": "our DFT code", "energy_above_hull_meV_per_atom": 57, "magnetic_order": "antiferromagnetic", "kind_of_order_is_decided_in_this_method": false}, "notes_on_the_results": {"notes": ["The remaining notes are on the crystal's structure and ground state.", "The crystal's relaxation began in space group R3 with 10 atoms in the primitive cell, and didn't keep that symmetry.", "The magnetic order is undecided, since the states that were compared may fill their orbitals differently.", "Against the structure on which the magnetic orders were first compared, the lowest one's relaxation strains the crystal by up to 5.9% and shifts atoms by up to 0.12 Å.", "Without a U, the gap in r²SCAN of a compound with moments on an open d shell can be several times too narrow."]}, "run_times": {"this_property": ["Our DFT code, r²SCAN single point with Bader charges (20 atoms, 392 k-points, spin-polarised): 4.5 min on 16 vCPUs (AMD EPYC)."]}}